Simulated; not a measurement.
{"material": "amorphous Ge₃₃Te₄₅Se₂₂", "nominal_atomic_percent": {"Ge": 33.0, "Se": 22.0, "Te": 45.0}, "how_its_cells_were_made": "A learned potential (a NEP) cooled 6 melts of about 100 atoms (starting temperature 1200 K) at 0.7 K/ps, under 0.3 GPa, and another, PET-MAD, annealed them. VASP, in r²SCAN+rVV10 without spin, then relaxed each glass's atoms and volume at 0 K. The melts were cooled under a load, which was chosen to bring six trial glasses near their measured densities. So fast a quench leaves more disorder than a real glass has, and the composition may really crystallise or unmix.", "cell": "Number 3 of 6. One cell's values scatter about the glass's.", "atoms_in_the_cell": {"Ge": 33, "Se": 22, "Te": 45}, "structure": {"method": "A learned potential's quench, last relaxed in r²SCAN+rVV10 by our DFT code.", "cubic_cell_side_angstrom": 14.72, "positions_angstrom": {"Ge": [[10.53, 4.57, 1.83], [7.91, 10.96, 5.61], [0.1, 10.19, 2.11], [8.35, 7.62, 8.61], [0.24, 2.67, 1.01], [11.36, 8.86, 6.35], [6.85, 2.86, 2.28], [10.58, 8.73, 10.64], [6.02, 13.57, 8.47], [11.85, 2.18, 14.3], [3.49, 4.39, 2.4], [2.81, 7.98, 6.74], [0.38, 2.84, 3.49], [3.34, 7.01, 14.27], [3.38, 11.63, 10.05], [5.25, 2.38, 9.61], [1.84, 1.95, 8.72], [0.66, 14.34, 11.35], [11.79, 0.96, 9.48], [0.35, 13.97, 2.83], [6.89, 13.5, 1.59], [11.93, 8.0, 2.4], [5.03, 6.01, 9.17], [2.76, 5.14, 10.12], [11.78, 10.5, 14.21], [9.55, 10.88, 2.62], [14.65, 0.26, 0.59], [3.86, 14.17, 7.02], [14.44, 8.42, 7.19], [6.95, 0.09, 5.26], [13.44, 0.4, 5.94], [7.23, 5.82, 0.37], [5.82, 8.88, 12.37]], "Se": [[4.96, 3.03, 3.71], [3.57, 3.1, 11.18], [7.94, 13.22, 6.87], [4.2, 2.04, 7.49], [10.11, 11.69, 4.79], [6.07, 8.16, 9.16], [1.57, 8.13, 8.77], [13.57, 3.8, 14.18], [9.81, 9.58, 8.43], [1.04, 8.08, 5.21], [6.44, 3.44, 0.05], [9.6, 8.5, 2.39], [10.53, 12.26, 1.03], [4.86, 13.92, 4.7], [12.95, 13.93, 3.93], [11.1, 2.26, 1.84], [12.63, 14.66, 14.09], [7.82, 13.71, 14.14], [1.76, 4.69, 4.01], [12.67, 6.89, 7.24], [12.92, 9.81, 3.56], [1.82, 0.93, 3.71]], "Te": [[1.41, 4.57, 7.93], [2.51, 11.46, 7.51], [13.12, 8.74, 11.05], [4.48, 6.76, 2.04], [4.5, 9.92, 6.33], [10.02, 2.69, 12.53], [4.14, 5.68, 6.54], [5.44, 14.38, 13.28], [12.13, 5.71, 3.58], [5.97, 11.46, 10.07], [14.5, 12.14, 10.3], [10.32, 0.07, 11.44], [14.26, 11.45, 14.68], [2.65, 3.29, 0.22], [9.56, 6.36, 10.55], [13.48, 5.88, 10.63], [4.57, 14.56, 1.26], [7.07, 0.6, 10.19], [1.84, 14.41, 13.66], [14.09, 1.79, 10.57], [7.22, 2.38, 6.46], [0.82, 7.74, 1.48], [6.27, 7.32, 5.22], [5.59, 6.2, 12.76], [3.9, 9.72, 14.18], [8.34, 4.74, 3.23], [13.25, 10.67, 7.23], [1.75, 11.8, 3.32], [9.11, 10.58, 11.88], [3.1, 14.28, 10.3], [6.96, 4.31, 9.42], [13.38, 3.0, 5.48], [6.89, 11.13, 2.94], [0.9, 14.56, 7.18], [10.03, 5.52, 14.2], [13.17, 7.67, 0.1], [1.08, 5.86, 12.06], [2.04, 10.6, 12.11], [11.66, 14.01, 7.53], [12.01, 11.71, 11.57], [8.57, 6.4, 6.34], [7.92, 9.32, 13.98], [9.96, 2.67, 5.99], [10.78, 3.22, 8.58], [8.34, 0.51, 3.03]]}}, "density": {"method": "The volume that VASP's r²SCAN+rVV10 gave after the learned potential's quench.", "known_error": "It was about 4% under the measured density in 32 chalcogenide glasses and films.", "g_per_cm3": 5.14}, "thermal_conductivity": {"method": "Calculated by the harmonic theory of Allen and Feldman, in r²SCAN+rVV10 without spin, by our plane-wave PAW DFT code. That relaxed the cell's atoms again at its volume, to 0.003 eV/Å, and found its force constants by perturbation theory, at 300 eV and Γ. They were interpolated to 4×4×4 wavevectors. The long-ranged forces of the Born charges are left out in this cell, where the filled and empty levels at that k-point, which may be a defect's, lie within 0.5 eV, and the levels there are smeared by 0.05 eV. A mode's diffusivity sums its couplings to the others by the heat flux, and we gave that sum's delta function a Gaussian's standard deviation of 0.32 meV, which is four spacings of the lower half of the modes. The modes have Bose–Einstein statistics, and the structure is frozen at every temperature. Anharmonicity, the long free paths of sound waves, any electrons' heat and a film's interfaces are left out.", "known_error": "It usually reads low, and it failed its check on changes. For about 35 chalcogenide glasses and films at room temperature, it gave a median of about 0.75 of the measured value, and 0.6 to 1.15 for eight in ten. Most bulk selenides read about 0.7, as did Ge₂Sb₂Te₅, the best-measured film, while one laboratory's films and two Te-rich glasses mostly read high. It followed the changes among bulk Ge–Ga–Se glasses, but among like tellurides it did worse than assuming none. Other temperatures are unchecked, and many such glasses soften or crystallise below 600 K.", "at_300_k_w_per_m_k": 0.135, "along_x_y_and_z_at_300_k_w_per_m_k": [0.157, 0.129, 0.119], "by_temperature_w_per_m_k": {"100 K": 0.126, "150 K": 0.131, "200 K": 0.133, "250 K": 0.134, "300 K": 0.135, "400 K": 0.136, "500 K": 0.136, "600 K": 0.136}}, "run_times": ["r²SCAN+rVV10 relaxation, perturbation theory and Allen–Feldman sums in our DFT code (100 atoms): 977 s on 16 vCPUs (AMD EPYC)."]}